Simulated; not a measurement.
{"formula": "RbSmMgS3", "space_group": "P2_1/m", "property": "core-level binding energy in X-ray photoemission", "of": {"line": "S 2p3/2"}, "method": {"name": "HSE06 without the valence electrons' spin–orbit coupling, with a core electron taken out of one atom in a supercell of 48 atoms, and the valence electrons relaxed (ΔSCF)", "program": "our DFT code", "known_error": "In our tests without moments, this calculation in HSE06 missed 25 measured lines of B to Ti by 0.45 eV on average, mostly on the low side."}, "notes": ["The hole leaves the supercell charged. Our DFT code adds 0.48 eV for its periodic images, with the electrons' permittivity of 3.3 to 4.3 that it gives in r²SCAN.", "Counted from the valence band's top, an energy tells as much of that top as of the atom's charge, and a spectrum that is counted from the Fermi level would lie higher.", "The 4f electrons of Sm are held in the core, so the line is counted from a valence band's top that leaves out their levels, though those may be the real crystal's highest filled ones.", "The sites of S are numbered as the structure lists them, and a value without a site is the mean over its atoms.", "The energies are the calculation's own, with no measured line to set their scale. In the supercell, our DFT code's search for a lower state of the electrons was off. Satellites, vibrations and surfaces are left out.", "The remaining notes are on the crystal's structure and ground state.", "Sm is calculated as trivalent, with its 4f electrons held in the core, so their moment and levels are left out. Its PAW file is pslibrary's, regenerated with an added f projector that was set by agreement with VASP.", "Sm's empty 4f level may really lie below the conduction band, and narrow the gap.", "The gap in r²SCAN+rVV10 is usually too narrow, unless a real 4f level lies inside it."], "values": {"binding_energy_from_the_valence_band_top_eV": 159.46, "binding_energy_from_the_valence_band_top_by_site_eV": {"S1": 159.29, "S2": 159.18, "S3": 159.91}, "counted_from": "the valence band's top"}, "structure": {"cell": {"a": 8.949, "b": 4.155, "c": 9.65, "beta": 106.38}, "sites": [["Rb", "2e", 0.2047, 0.25, 0.2303], ["Sm", "2e", 0.6672, 0.25, 0.1358], ["Mg", "2e", 0.0854, 0.25, 0.6092], ["S", "2e", 0.1194, 0.25, 0.8626], ["S", "2e", 0.5349, 0.25, 0.844], ["S", "2e", 0.8102, 0.25, 0.46]], "relaxed_in": "r²SCAN+rVV10", "starting_structure": "a calculated one from the Alexandria database"}, "ground_state": {"method": "r²SCAN+rVV10", "program": "our DFT code", "energy_above_hull_meV_per_atom": 87, "magnetic_order_without_4f_moments": "none"}, "notes_on_the_results": {"notes": ["The same calculation in plain r²SCAN gives a mean of 161.90 eV. Part of that difference is the core's own, and alike in all of the element's crystals."]}, "run_times": {"this_property": ["Our DFT code, HSE06 single point (12 atoms, 16 k-points): 49 s on 16 vCPUs (AMD EPYC).", "Our DFT code, r²SCAN DFPT permittivity and Born charges with their ground state (12 atoms, 30 k-points, 256-point k-mesh for the field's response in a reduced basis, 480-point k-mesh for the sum of the electric susceptibility): 2.8 min on 16 vCPUs (Intel Xeon).", "pydefect, image-charge correction: 1 s on 4 vCPUs (Intel Xeon).", "Our DFT code, HSE06 ΔSCF core-level binding energy from a ground state and a spin-polarised core-hole run, 3 runs (48 atoms, 4 k-points): 21 to 38 min each on 32 vCPUs (Intel Xeon), summing to 85 min.", "Our DFT code, r²SCAN+rVV10 single point (12 atoms, 16 k-points): 12 s on 4 vCPUs (Intel Xeon).", "Our DFT code, r²SCAN single point (12 atoms, 16 k-points): 6 s on 4 vCPUs (AMD EPYC).", "Our DFT code, r²SCAN ΔSCF core-level binding energy from a ground state and a spin-polarised core-hole run, 3 runs (48 atoms, 4 k-points): 48 to 93 s each on 16 vCPUs, summing to 3.4 min.", "Together these used 47 vCPU-hours."]}}